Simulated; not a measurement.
{"formula": "Ba2GaSbO", "space_group": "P2_1/m", "property": "relaxed structure and formation energy", "method": {"name": "r²SCAN+rVV10", "program": "dft", "known_error": "On compounds with a large volume per atom in our tests, it missed measured formation enthalpies by 0.06 eV per atom and volumes by 1.7% on average. Its competing phases and elements may have used one too. Put on one zero, their energies agreed within 0.13 meV per atom in nine of ten, but about one magnetic run in fifty ended in another state."}, "notes": ["A learned potential took the relaxation's first steps, and DFT finished it. No distortion of lower symmetry was looked for, except any that an order of spins or orbitals brings, so the crystal may be unstable against one.", "The values with spin–orbit coupling rest on a further run, with no atom moved. All the others leave it out.", "The hull is built from a list of measured and predicted phases of these elements, in the same method. Most of those were relaxed by a learned potential and then loosely by DFT, which in a few left the potential's cell as it was.", "A label such as Ba1 counts that element's sites, in the structure's order.", "The formation energy is relative to bcc Ba, α-Ga, rhombohedral Sb and O₂ molecules.", "Our list of phases has no other structure of this formula, so none was compared."], "caution": "Some of these results are doubtful; see the notes after them.", "structure": {"cell": {"a": 6.807, "b": 4.539, "c": 9.98, "beta": 104.46}, "sites": [["Ba", "2e", 0.1864, 0.25, 0.4088], ["Ba", "2e", 0.7045, 0.25, 0.9135], ["Ga", "2e", 0.649, 0.25, 0.3235], ["Sb", "2e", 0.1736, 0.25, 0.7881], ["O", "2e", 0.3729, 0.25, 0.2205]], "relaxed_in": "r²SCAN+rVV10", "before_relaxation": {"source": "a calculated one from the Alexandria database", "space_group": "P2_1/m", "cell": {"a": 6.96, "b": 4.612, "c": 10.15, "beta": 105.64}, "sites": [["Ba", "2e", 0.181, 0.25, 0.4072], ["Ba", "2e", 0.7035, 0.25, 0.9117], ["Ga", "2e", 0.6497, 0.25, 0.3259], ["Sb", "2e", 0.1752, 0.25, 0.7887], ["O", "2e", 0.372, 0.25, 0.2245]]}}, "values": {"formation_energy_eV_per_atom": -1.646, "energy_above_hull_meV_per_atom": 60, "cohesive_energy_eV_per_atom": 4.27, "band_gap_eV": 0.33, "gap_is_direct": false, "least_direct_gap_eV": 0.52, "density_g_per_cm3": 5.36, "volume_Å3_per_atom": 29.86, "magnetic_order": "none", "formation_energy_with_spin_orbit_eV_per_atom": -1.647, "band_gap_with_spin_orbit_eV": 0.33, "least_direct_gap_with_spin_orbit_eV": 0.51, "dimensions_of_bonding": 3, "is_polar": false, "nearest_neighbours_Å": {"Ga–O": 1.9, "Ba–O": 2.52, "Ga–Sb": 2.92}, "neighbours": {"Ba1": "1 O at 2.52 Å, 4 Ga (1 at 3.46, 2 at 3.47 and 1 at 3.54 Å) and 2 Sb at 3.55 Å [1 more Sb at 3.81 Å]", "Ba2": "2 O at 2.62 Å (120° apart), 4 Sb (1 at 3.52, 2 at 3.67 and 1 at 3.71 Å) and 2 Ga at 3.70 Å", "Ga": "1 O at 1.90 Å and 2 Sb at 2.92 Å", "Sb": "2 Ga at 2.92 Å (102° apart) and 7 Ba at 3.52 to 3.81 Å", "O": "1 Ga at 1.90 Å and 3 Ba (1 at 2.52 and 2 at 2.62 Å) [OGaBa₃ tetrahedron, angles 102 to 120°]"}, "lowest_mixture_of_other_formulas": [{"formula": "Ba4Ga2O7", "space_group": "P2_1/c", "share_of_atoms": 0.297, "formation_energy_eV_per_atom": -2.722, "structure_is_from": "the Materials Project"}, {"formula": "Ba3GaSb3", "space_group": "Pnma", "share_of_atoms": 0.28, "formation_energy_eV_per_atom": -1.123, "structure_is_from": "the Materials Project"}, {"formula": "Ba4Sb2O", "space_group": "I4mm", "share_of_atoms": 0.28, "formation_energy_eV_per_atom": -1.814, "structure_is_by_analogy": true}, {"formula": "BaGa4", "space_group": "I4/mmm", "share_of_atoms": 0.143, "formation_energy_eV_per_atom": -0.527, "structure_is_from": "the Materials Project"}], "energy_above_that_mixture_meV_per_atom": 60}, "notes_on_the_results": {"notes": ["With a gap as narrow as this crystal's, r²SCAN+rVV10 can put the wrong valley lowest, as it does in Ge.", "No moments survive from a start with parallel spins.", "The band gap is indirect, from a point near k = (0.5, 0.12, −0.01) to the zone-boundary point k = (0.5, 0, −0.5). The least direct gap lies at the zone-boundary point k = (0.5, 0, −0.5). Here k is in the reciprocal axes of the conventional cell.", "In r²SCAN+rVV10, a gap as narrow as this crystal's is often half the real one, or less."]}, "run_times": {"relaxation_and_ground_state": ["The learned potential PET-MAD, first guess at the structure, which DFT may not use (10 atoms): 16 s on 4 vCPUs (AMD EPYC).", "r²SCAN+rVV10 single point, 3 runs (10 atoms): from 8 s (36 k-points) to 21 s (120 k-points) on 4 vCPUs (AMD EPYC), summing to 45 s.", "r²SCAN+rVV10 relaxation (10 atoms, 72 k-points, 7 steps): 25 s on 16 vCPUs (AMD EPYC).", "r²SCAN+rVV10 single point with band energies, 2 runs (10 atoms, 80 k-points): 8 s (bands at 38 k-points) and 17 s (bands at 142 k-points) on 16 vCPUs (AMD EPYC).", "r²SCAN+rVV10 single point with band energies (10 atoms, 80 k-points, bands at 17 k-points): 14 s on 4 vCPUs (AMD EPYC).", "r²SCAN+rVV10+SOC single point with band energies (10 atoms, 36 k-points, bands at 15 k-points): 12 s on 16 vCPUs (AMD EPYC).", "Together these used 22 vCPU-minutes."]}}